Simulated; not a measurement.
{"formula": "CuZnV2O7", "space_group": "C2", "property": "surface energy and band edges", "of": {"face": "(1 1 0)", "terminations": ["O, with O at 1.46 Å, V (out of V2O) at 1.57 Å, O at 2.31 Å, O at 2.54 Å, Cu at 2.79 Å and O at 3.49 Å beneath it as cut", "O, with VO (out of V2O) at 1.49 Å, O at 2.24 Å, O at 2.48 Å, Zn at 2.92 Å and O at 3.16 Å beneath it as cut"]}, "method": {"name": "r²SCAN on a slab", "program": "dft"}, "notes": ["The cut isn't flat, but goes round some atoms.", "The cut breaks 5.5 Cu–O (1.94 to 2.22 Å) and 5.5 Zn–O (2.01 to 2.09 Å) bonds per nm², for the two new faces together.", "The slab's two sides differ, so its energy and stress are their means, and any pair of numbers is in the order of the terminations.", "The slab is bare and stoichiometric. A learned potential (PET-OMat) chose its cut and starting positions, from which r²SCAN relaxed it, with its middle held.", "The remaining notes are on the crystal's structure and ground state.", "r²SCAN can choose the wrong magnetic order, or give one to a crystal that really has none."], "caution": "Some of these results are doubtful; see the notes after them.", "structure": {"cell": {"a": 7.597, "b": 8.092, "c": 10.089, "beta": 110.5}, "sites": [["Cu", "4c", 0.197, 0, 0.2369], ["Zn", "4c", 0.1636, 0.8539, 0.7289], ["V", "4c", 0.2254, 0.6544, 0.036], ["V", "4c", 0.2387, 0.1866, 0.5435], ["O", "2a", 0, 0.564, 0], ["O", "2b", 0, 0.2428, 0.5], ["O", "4c", 0.1209, 0.8399, 0.3532], ["O", "4c", 0.1133, 0.0309, 0.8508], ["O", "4c", 0.2376, 0.1809, 0.1246], ["O", "4c", 0.2146, 0.6602, 0.6097], ["O", "4c", 0.2239, 0.511, 0.367], ["O", "4c", 0.2717, 0.3368, 0.8885]], "relaxed_in": "r²SCAN", "starting_structure": "a calculated one from the Materials Project", "slab": {"atoms": 66, "thickness_A": 16.0, "surface_cell": {"a": 5.55, "b": 10.09, "gamma": 103.9}}}, "values": {"mean_surface_energy_J_per_m2": null, "ionisation_energy_eV": null, "electron_affinity_eV": null}, "ground_state": {"method": "r²SCAN", "program": "dft", "energy_above_hull_meV_per_atom": 3, "magnetic_order": "ferromagnetic"}, "notes_on_the_results": {"notes": ["More than 3.5 Å below the face, neighbouring atoms move 0.5 Å against each other as the slab relaxes, so it may no longer be a piece of this crystal. So its figures are unreliable, and none is given as a value.", "The remaining notes are on the crystal's structure and ground state.", "Without a U, the gap in r²SCAN of a compound with moments on an open d shell can be several times too narrow."], "on_the_method": {"known_error": "None applies, since it gives no value."}}, "run_times": {"this_property": ["The learned potential PET-OMat, first guess at the structure, which DFT may not use (22 atoms): 10 s on 4 vCPUs (Intel Xeon).", "The learned potential PET-OMat, screening and relaxations of candidate slabs, 6 runs: from 2.2 min (at most 96 atoms, 1 face) to 11 min (at most 96 atoms, 13 faces) on 16 vCPUs, summing to 29 min.", "r²SCAN single point, 16 runs (spin-polarised): from 11 s (22 atoms, 48 k-points) to 8.4 min (66 atoms, 8 k-points, cell with vacuum) on 16 vCPUs, summing to 41 min.", "r²SCAN single point, 2 runs (22 atoms, 40 k-points, spin-polarised): 58 s each on 4 vCPUs (Intel Xeon).", "r²SCAN relaxation in a fixed cell, 4 runs (spin-polarised, cell with vacuum): from 83 s (66 atoms, 9 k-points, 6 steps) to 2.8 min (66 atoms, 12 k-points, 8 steps) on 16 vCPUs, summing to 8.1 min.", "r²SCAN single point with band energies, 2 runs (66 atoms, spin-polarised, cell with vacuum): 3.1 min (18 k-points, bands at 22 k-points) and 6.2 min (16 k-points, bands at 38 k-points) on 16 vCPUs (AMD EPYC).", "r²SCAN single point with band energies (22 atoms, 30 k-points, bands at 1 k-point, spin-polarised): 36 s on 4 vCPUs (Intel Xeon).", "HSE06 single point with band energies (22 atoms, 30 k-points, bands at 3 k-points, spin-polarised): 51 s on 16 vCPUs (AMD EPYC).", "HSE06 single point (44 atoms, 9 k-points, spin-polarised, cell with vacuum): 3.0 min on 16 vCPUs (AMD EPYC).", "Together these used 25 vCPU-hours.", "These runs were for 5 cuts of its faces together."]}}